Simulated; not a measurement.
{"formula": "VF4", "space_group": "C2/m", "property": "relaxed structure and formation energy", "method": {"name": "r²SCAN+U+rVV10 (U = 1 eV on V)", "program": "dft", "known_error": "On oxides and halides with a U in our tests, it missed measured formation enthalpies by 0.03 eV per atom and volumes by 2% on average; but in 131 F-rich crystals, r²SCAN+rVV10, mostly without a U, made every volume smaller than the measured one, by 6% on average. Its competing phases and elements may have used any of our builds. Put on one zero, their energies agreed within 0.13 meV per atom in nine of ten, but about one magnetic run in fifty ended in another state."}, "notes": ["The hull is built from a list of measured and predicted phases of these elements, in the same method. Most of those were relaxed by a learned potential and then loosely by DFT, which in a few left the potential's cell as it was.", "The energies of the metals with a U, and of O₂, F₂ and Cl₂, each have a shift that is fitted to measured formation enthalpies.", "In our tests on fluorides of Cr and Co, the method favoured the metal's higher valence by about 0.2 eV per metal atom, which bears on the energy above the hull.", "A label such as F1 counts that element's sites, in the structure's order.", "The formation energy is relative to V's fitted energy and F₂'s fitted energy.", "In our tests on five chlorides and bromides, the gap in r²SCAN with a U was up to 1.5 eV too narrow. We have tested no fluoride, whose gap may be several eV too narrow.", "r²SCAN+U+rVV10 can choose the wrong magnetic order, or give one to a crystal that really has none.", "A U can give moments to a compound with one d electron that really has none, as it does the metal SrVO₃, and VO₂, whose ions really pair."], "caution": "Some of these results are doubtful; see the notes after them.", "structure": {"cell": {"a": 9.806, "b": 3.018, "c": 4.617, "beta": 116.52}, "sites": [["V", "2a", 0, 0, 0], ["F", "4i", 0.1173, 0, 0.4125], ["F", "4i", 0.3882, 0, 0.051]], "relaxed_in": "r²SCAN+U+rVV10 (U = 1 eV on V)", "before_relaxation": {"source": "a calculated one from the Materials Project", "space_group": "Pc", "cell": {"a": 4.98, "b": 3.091, "c": 10.469, "beta": 114.02}, "sites": [["V", "2a", 0, 0.1538, 0], ["F", "2a", 0.1843, 0.161, 0.8868], ["F", "2a", 0.2379, 0.3418, 0.6064], ["F", "2a", 0.7634, 0.3457, 0.3947], ["F", "2a", 0.7944, 0.1567, 0.1037]]}}, "values": {"formation_energy_eV_per_atom": -2.93, "energy_above_hull_meV_per_atom": 52, "band_gap_eV": 2.21, "gap_is_direct": false, "least_direct_gap_eV": 2.26, "density_g_per_cm3": 3.45, "volume_Å3_per_atom": 12.23, "magnetic_order": "ferromagnetic", "kind_of_order_is_decided_in_this_method": false, "net_moment_μB_per_formula_unit": 1.0, "dimensions_of_bonding": 1, "is_polar": false, "nearest_neighbours_Å": {"V–F": 1.73}, "neighbours": {"V": "6 F (2 at 1.73 and 4 at 1.94 Å, the nearest two 180° apart) [VF₆ octahedron, uneven bonds, angles 78 to 102°]", "F1": "1 V at 1.73 Å", "F2": "2 V at 1.94 Å (102° apart)"}, "shortest_distances_of_other_pairs_Å": {"V–V": 3.02}, "lowest_mixture_of_other_formulas": [{"formula": "V2F7", "space_group": "Imma", "share_of_atoms": 0.6, "formation_energy_eV_per_atom": -3.058, "structure_is_from": "the Materials Project"}, {"formula": "VF5", "space_group": "Pnma", "share_of_atoms": 0.4, "formation_energy_eV_per_atom": -2.775, "structure_is_from": "the Materials Project"}], "energy_above_that_mixture_meV_per_atom": 15}, "measured": ["Measured on VF4 (P21/m): density 3.15 g/cm³.", "Measured on VF4 (hexagonal): density 3.25 g/cm³ (X-ray density).", "Measured on VF4 (hexagonal): formation enthalpy -1403.3 kJ/mol (298 K).", "Measured on VF4 (P21/c): formation enthalpy -321 kcal/mol (298 K).", "Measured on VF4 (P21/c): formation enthalpy -1340 kJ/mol.", "Measured on VF4 (P21/c): volume 12.83 Å³/atom (diffraction)."], "notes_on_the_results": {"notes": ["DFT reaches this structure both by itself and after a learned potential has taken the relaxation's first steps. No distortion of lower symmetry was looked for, except any that an order of spins or orbitals brings, so the crystal may be unstable against one.", "The crystal's relaxation began in space group Pc with 10 atoms in the primitive cell, and ended within 0.03 Å of the higher symmetry of space group C2/m.", "Through its 6 F, V shares edges with 2 V.", "The strongest bonds, judged by their lengths, form chains, and the shortest contact between those is F–F at 2.76 Å.", "The crystal lies 52 meV per atom above another structure of this formula, a measured one (COD 1539645) in space group P2_1/c. That structure has a formation energy of −2.982 eV per atom and 12.0 Å³ per atom, and is listed with 10 atoms in its primitive cell. On its own mesh of k-points, that structure's gap is 2.1 eV in r²SCAN+U+rVV10 (a full calculation may find another magnetic order, and a gap that differs by about 1 eV).", "The magnetic order is undecided, since the lowest states are too close to rank with confidence.", "Occupations of the d shells' natural orbitals, out of 1 for each spin, with U = 1 eV on V: V, majority 0.99, 0.33, 0.23, 0.22 × 2 and minority 0.29, 0.22, 0.19, 0.18, 0.08.", "The electrons with a U may settle in several states, and this is the lowest that a search found in this cell.", "The band gap is indirect, from a point near k = (0.01, 0.18, 0.49) to the zone-boundary point k = (0.5, 0.5, −0.5). Both edges of the gap belong to the majority spin. The least direct gap within one spin lies at a point near k = (0.52, 0.19, −0.52). Here k is in the reciprocal axes of the conventional cell."]}, "run_times": {"relaxation_and_ground_state": ["The learned potential PET-OMat, first guess at the structure, which DFT may not use (10 atoms): 9 s on 4 vCPUs (Intel Xeon).", "r²SCAN+U+rVV10 single point, 13 runs: from 9 s (10 atoms, 72 k-points, light settings) to 31 s (5 atoms, 640 k-points, spin-polarised) on 4 vCPUs (Intel Xeon), summing to 4.7 min.", "r²SCAN+U+rVV10 single point, 13 runs (spin-polarised, light settings): from 4 s (20 atoms, 36 k-points) to 25 s (20 atoms, 96 k-points) on 16 vCPUs, summing to 2.5 min.", "r²SCAN+U+rVV10 search for the lowest filling of the orbitals, 3 runs (10 atoms, spin-polarised, light settings): from 12 s (30 k-points) to 28 s (18 k-points) on 4 vCPUs (Intel Xeon), summing to 63 s.", "r²SCAN+U+rVV10 relaxation, 9 runs (10 atoms, spin-polarised): from 6 s (60 k-points, 2 steps) to 21 s (72 k-points, 8 steps) on 16 vCPUs, summing to 2.0 min.", "r²SCAN+U+rVV10 single point with band energies, 2 runs (5 atoms, 640 k-points, spin-polarised): 4 s (bands at 37 k-points) and 6 s (bands at 243 k-points) on 16 vCPUs (AMD EPYC).", "Together these used 98 vCPU-minutes."]}}